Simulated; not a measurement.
{"formula": "SrCu2O4", "space_group": "I4_1/a", "property": "point defect", "of": {"defect": "interstitial Cu"}, "method": {"name": "HSE06 supercell at one k-point, with the atoms held where r²SCAN left them after a search in PBEsol, and corrected for its size", "program": "VASP 6.6.1, with our DFT code for the band gap and the permittivities, and pydefect 0.10.1 for the correction"}, "notes": ["Charges from +3 to −1 were calculated, in a supercell of 70 atoms whose images lie 9.5 Å apart. There, at one mean-value k-point, away from Γ, VASP relaxed 18 defect structures with PBEsol, and then, with r²SCAN, the best at each charge that the defect held. A relaxation stops, often at its first step in the second functional, once it is predicted to gain under 4 meV more in the first or 8 meV in the second, and that gain is counted. One that runs out of steps may have up to 50 meV left. The size correction (after Kumagai and Oba) uses a static permittivity of 9.6 to 14.7 by axis.", "VASP then ran HSE06 on five of the defect's structures and on the perfect cell, with the atoms held. Those are the states that were stable in r²SCAN or might become so, with any other spin that lay lowest in PBEsol but that neither of the two could hold, and the hybrid hasn't tested any other charge. The valence-band top is the perfect cell's highest level, moved by r²SCAN's step from its k-point to the true top, and the gap of 2.3 eV is HSE06's by our DFT code.", "Where Cu has a partly filled d or f shell, its levels are less sure, since its structures and spins come from semilocal functionals, and a hybrid too can misplace such a shell.", "Each charge's spin was chosen at a k-point that splits degenerate levels, and in PBEsol unless another came close there, so a higher one may be the true one. Only its likeliest places were calculated, so a lower one may have been missed. Only the nearest neighbours are listed, so longer bonds may be left out.", "The remaining notes are on the crystal's structure and ground state.", "In our tests on oxides and fluorides of Cu or Ag that is beyond divalent, the gap in r²SCAN was typically 45 to 65% narrower than HSE06's, which may itself be too wide."], "caution": "Some of these results are doubtful; see the notes after them.", "structure": {"origin_choice": 2, "cell": {"a": 5.954, "c": 9.464}, "sites": [["Sr", "4a", 0, 0.25, 0.125], ["Cu", "8d", 0, 0, 0.5], ["O", "16f", 0.1426, 0.0103, 0.3283]], "relaxed_in": "r²SCAN", "starting_structure": "a calculated one, made by putting other elements into a structure from the Materials Project or the Crystallography Open Database and relaxing it with the learned potential PET-OMat"}, "values": {"host_band_gap_eV": 2.31, "stable_charges": [2, 1, 0, -1], "transition_levels": [{"charges": "+2/+1", "above_valence_band_eV": 1.42, "below_conduction_band_eV": 0.9}, {"charges": "+1/0", "above_valence_band_eV": 1.45, "below_conduction_band_eV": 0.86}, {"charges": "0/-1", "above_valence_band_eV": 1.67, "below_conduction_band_eV": 0.64}]}, "ground_state": {"method": "r²SCAN", "program": "our DFT code", "energy_above_hull_meV_per_atom": 0, "magnetic_order": "none"}, "notes_on_the_results": {"notes": ["As the Fermi level rises through the gap, the defect's charge goes from +2 to +1, then 0, then −1. (+2/+1) lies 1.42 eV above the valence-band top and 0.90 eV below the conduction-band bottom. (+1/0) lies 1.45 eV above the valence-band top and 0.86 eV below the conduction-band bottom. (0/−1) lies 1.67 eV above the valence-band top and 0.64 eV below the conduction-band bottom.", "Counting from the valence-band top, the study from r²SCAN's energies, in the same gap, has (+3/+2) at 0.11 eV; (+2/+1) at 1.23 eV; (+1/−1) at 2.09 eV.", "At a charge of +2, with one unpaired electron and 61% of the atoms' spin on one Cu, it has 5 O at 1.86 to 2.23 Å. At a charge of +1, it has 5 O at 1.86 to 2.27 Å. At a charge of 0, with one unpaired electron and 56% of the atoms' spin on three Cu, it has 4 O at 1.87 to 2.21 Å. At a charge of −1, with two unpaired electrons and 67% of the atoms' spin on four Cu, it has 4 O at 1.90 Å and 4 Cu at 2.24 to 2.28 Å.", "At a charge of 0, HSE06 leaves a force of 1.2 eV/Å, net of any in the perfect cell, on an atom, so that state might gain up to some tenths of an eV by relaxing.", "The charges +1 and 0 are stable by 0.11 eV at most, which is within this method's error, so they may not all be stable."], "on_the_method": {"known_error": "This sort of defect wasn't checked systematically, but donors' levels deeper than 0.1 eV were 0.3 eV from measured ones on average, and anion vacancies' 0.5 eV."}}, "run_times": {"this_property": ["Our DFT code, r²SCAN single point (14 atoms, 4×4×4 k-mesh): 5 s on 4 vCPUs (Intel Xeon 6975P-C).", "Our DFT code, HSE06 single point with band energies (14 atoms, 5×5×5 k-mesh, bands at 1 k-point): 53 s on 16 vCPUs (Intel Xeon).", "Our DFT code, r²SCAN single point with band energies (14 atoms, 5×5×5 k-mesh, bands at 4 k-points): 5 s on 4 vCPUs (AMD EPYC).", "Our DFT code, r²SCAN DFPT Γ-point phonons, permittivity and Born charges with their ground state (14 atoms, 128 k-points, further k-points of its own for the field's response): 48 s on 16 vCPUs (Intel Xeon).", "pydefect, finite-size charge corrections, 23 runs: 2 to 3 s each on 4 vCPUs (AMD EPYC), summing to 49 s.", "Its runs, timed or not, include those on the perfect crystal, and the semilocal search for the defect's structures."]}}